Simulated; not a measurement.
{"formula": "SnSbSe3", "space_group": "P2_1/m", "property": "surface energy and work function", "of": {"face": "(1 0 1)", "termination": "Sb, with Se at 0.09 Å beneath it as cut"}, "method": {"name": "r²SCAN+rVV10 on a slab", "program": "dft", "known_error": "In our r²SCAN tests, work functions were 0.2 eV too low on average and up to 0.7 (37 faces of 16 crystals), and five elements' mean surface energies within 21% of measurement; compounds' are untested."}, "notes": ["The surface stress is rough: in our test on one face of a metal, it went from 0.8 to 1.9 N/m with the mesh and the thickness.", "Layers, chains or molecules can stay where the learned potential left them, with forces under the limit, so the outer atoms' moves are unsure.", "The cut breaks 4.2 Sb–Se (2.74 Å) and 4.2 Sn–Se (2.92 Å) bonds per nm², for the two new faces together.", "The slab is bare and stoichiometric. A learned potential (PET-OMat) chose its cut and starting positions, from which r²SCAN+rVV10 relaxed it. A reconstruction may have been missed, and no other thickness was tried.", "The values leave out spin–orbit coupling."], "caution": "The crystal's structure or ground state is in some doubt; see the notes after the results.", "values": {"surface_energy_J_per_m2": 0.34, "work_function_eV": 4.92, "tensile_surface_stress_averaged_over_directions_N_per_m": 0.5, "outer_atoms_move_out_from_slab_middle_A": {"Sb": -0.14}}, "structure": {"cell": {"a": 6.93, "b": 3.993, "c": 9.661, "beta": 90.39}, "sites": [["Sn", "2e", 0.0813, 0.25, 0.1878], ["Sb", "2e", 0.4135, 0.25, 0.8027], ["Se", "2e", 0.0792, 0.25, 0.6496], ["Se", "2e", 0.4161, 0.25, 0.3517], ["Se", "2e", 0.7504, 0.25, 0.9983]], "relaxed_in": "r²SCAN+rVV10", "starting_structure": "a calculated one from the Alexandria database", "slab": {"atoms": 30, "thickness_A": 16.8, "surface_cell": {"a": 3.99, "b": 11.93, "gamma": 90.0}}}, "ground_state": {"method": "r²SCAN+rVV10", "program": "dft", "energy_above_hull_meV_per_atom": 45, "magnetic_order": "none"}, "notes_on_the_results": {"notes": ["Another cut of this face gives 0.36 J/m².", "The remaining notes are on the crystal's structure and ground state.", "Learned potentials relaxed some other structures of this formula and put them higher, and DFT didn't calculate them, so one may still be lower."]}, "run_times": {"this_property": ["The learned potential PET-OMat, first guess at the structure, which DFT may not use (10 atoms): 9 s on 4 vCPUs (AMD EPYC).", "The learned potential PET-OMat, screening and relaxations of candidate slabs, 3 runs (at most 112 atoms): from 41 s (1 face) to 2.5 min (14 faces) on 16 vCPUs (AMD EPYC), summing to 4.3 min.", "r²SCAN+rVV10 relaxation in a fixed cell, 5 runs (cell with vacuum): from 29 s (20 atoms, 60 k-points, 4 steps) to 4.1 min (30 atoms, 40 k-points, 10 steps) on 16 vCPUs, summing to 12 min.", "r²SCAN+rVV10 single point, 8 runs: from 33 s (10 atoms, 840 k-points) to 2.2 min (30 atoms, 70 k-points, cell with vacuum) on 16 vCPUs (Intel Xeon), summing to 11 min.", "Together these used 7.3 vCPU-hours.", "These runs were for 5 cuts of its faces together."]}}